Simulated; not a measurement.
{"formula": "Sr2MnNi3As4", "space_group": "P-4m2", "property": "relaxed structure and formation energy", "method": {"name": "r²SCAN", "program": "dft", "known_error": "On magnetic metals in our tests, it missed measured formation enthalpies by 0.08 eV per atom and volumes by 2% on average. Its competing phases and elements may have used any of our builds. Put on one zero, their energies agreed within 0.13 meV per atom in nine of ten, but about one magnetic run in fifty ended in another state."}, "notes": ["A learned potential took the relaxation's first steps, and DFT finished it. No distortion of lower symmetry was looked for, except any that an order of spins or orbitals brings, so the crystal may be unstable against one.", "The hull is built from a list of measured and predicted phases of these elements, in the same method. Most of those were relaxed by a learned potential and then loosely by DFT, which in a few left the potential's cell as it was.", "In our tests the cohesive energies of 22 transition metals missed by 0.4 eV per atom on average, and a compound carries its elements' errors in proportion.", "The states at the Fermi level are averaged over about 0.1 eV.", "A label such as Ni1 counts that element's sites, in the structure's order.", "Our list of phases has no other structure of this formula, so none was compared.", "r²SCAN can give a metal moments that are too large, or that the real one lacks, and can choose the wrong order."], "structure": {"cell": {"a": 4.246, "c": 9.937}, "sites": [["Sr", "2g", 0, 0.5, 0.2588], ["Mn", "1a", 0, 0, 0], ["Ni", "1b", 0.5, 0.5, 0], ["Ni", "2g", 0, 0.5, 0.6111], ["As", "1c", 0.5, 0.5, 0.5], ["As", "1d", 0, 0, 0.5], ["As", "2g", 0, 0.5, 0.8613]], "relaxed_in": "r²SCAN", "before_relaxation": {"source": "a calculated one from the Alexandria database", "space_group": "P-4m2", "cell": {"a": 4.259, "c": 9.995}, "sites": [["Sr", "2g", 0, 0.5, 0.2564], ["Mn", "1a", 0, 0, 0], ["Ni", "1b", 0.5, 0.5, 0], ["Ni", "2g", 0, 0.5, 0.6155], ["As", "1c", 0.5, 0.5, 0.5], ["As", "1d", 0, 0, 0.5], ["As", "2g", 0, 0.5, 0.864]]}}, "values": {"formation_energy_eV_per_atom": -0.741, "energy_above_hull_meV_per_atom": 38, "cohesive_energy_eV_per_atom": 3.97, "band_gap_eV": 0.0, "states_at_fermi_level_per_eV_per_atom": 0.34, "unenhanced_sommerfeld_coefficient_mJ_per_K2_per_mol_of_atoms": 0.81, "density_g_per_cm3": 6.54, "volume_Å3_per_atom": 17.92, "magnetic_order": "ferromagnetic", "kind_of_order_is_decided_in_this_method": true, "net_moment_μB_per_formula_unit": 3.87, "dimensions_of_bonding": 3, "is_polar": false, "nearest_neighbours_Å": {"Ni–As": 2.39, "Mn–As": 2.53, "Sr–As": 3.2}, "neighbours": {"Sr": "8 As (4 at 3.20 and 4 at 3.23 Å) [1 more As at 3.95 Å]", "Mn": "4 As at 2.53 Å and 4 Ni at 3.00 Å [MnAs₄ tetrahedron, angles 107 to 114°]", "Ni1": "4 As at 2.53 Å and 4 Mn at 3.00 Å [NiAs₄ tetrahedron, angles 107 to 114°]", "Ni2": "5 As (4 at 2.39 and 1 at 2.49 Å) [distorted NiAs₅ square pyramid]", "As1 and As2": "4 Ni at 2.39 Å and 4 Sr at 3.20 Å", "As3": "3 Ni (1 at 2.49 and 2 at 2.53 Å), 2 Mn at 2.53 Å and 4 Sr at 3.23 Å"}, "shortest_distances_of_other_pairs_Å": {"Sr–Ni": 3.27, "Sr–Mn": 3.34, "Ni–Ni": 3.73}, "lowest_mixture_of_other_formulas": [{"formula": "SrNi2As2", "space_group": "I4/mmm", "share_of_atoms": 0.75, "formation_energy_eV_per_atom": -0.729, "structure_is_from": "the Materials Project"}, {"formula": "SrMn2As2", "space_group": "P-3m1", "share_of_atoms": 0.25, "formation_energy_eV_per_atom": -0.929, "structure_is_from": "the Materials Project"}], "energy_above_that_mixture_meV_per_atom": 38}, "notes_on_the_results": {"notes": ["Through its 8 As, Sr shares faces with 4 Sr and 5 Ni, edges with 4 Sr, 2 Mn and 2 Ni, and corners with 4 Sr, 4 Mn and 8 Ni. Through its 4 As, Mn shares edges with 4 Sr and 4 Ni, and corners with 8 Sr, 4 Mn (Mn–As–Mn 114°) and 4 Ni. Through its 4 As, Ni1 shares edges with 4 Sr and 4 Mn, and corners with 8 Sr and 8 Ni (Ni–As–Ni 114 to 123°). Through its 5 As, Ni2 shares faces with 5 Sr, edges with 4 Ni, and corners with 4 Sr, 2 Mn and 6 Ni (Ni–As–Ni 123 to 125°).", "The formation energy is relative to fcc Sr (ferromagnetic in r²SCAN, unlike the real metal; the moments lower that metal by about 8 meV per Sr atom), antiferromagnetic δ-Mn (lower in r²SCAN than its usual form), ferromagnetic fcc Ni and black As (not its usual form)."]}, "run_times": {"relaxation_and_ground_state": ["The learned potential PET-OMat, first guess at the structure, which DFT may not use (10 atoms): 8 s on 4 vCPUs (AMD EPYC).", "r²SCAN single point, 3 runs (10 atoms, spin-polarised): from 15 s (64 k-points) to 43 s (486 k-points) on 4 vCPUs (AMD EPYC), summing to 81 s.", "r²SCAN single point, 9 runs (spin-polarised): from 15 s (20 atoms, 128 k-points, light settings) to 2.1 min (40 atoms, 128 k-points) on 16 vCPUs (AMD EPYC), summing to 6.1 min.", "r²SCAN relaxation, 2 runs (spin-polarised, 5 steps): 21 s (10 atoms, 256 k-points) and 2.7 min (40 atoms, 60 k-points) on 16 vCPUs (AMD EPYC).", "r²SCAN single point with band energies (10 atoms, 512 k-points, bands at 126 k-points, spin-polarised): 26 s on 16 vCPUs (AMD EPYC).", "Together these used 2.7 vCPU-hours."]}}